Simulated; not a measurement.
{"formula": "Pt4Cu2Ga", "space_group": "P1", "property": "relaxed structure and formation energy", "method": {"name": "r²SCAN", "program": "our DFT code", "known_error": "On alloys and other crystals with few anions or none in our tests, it missed measured formation enthalpies by 0.05 eV per atom and volumes by 1.5% on average. Its competing phases and elements may have used any of our builds. Put on one zero, their energies agreed within 0.13 meV per atom in nine of ten, but about one magnetic run in fifty ended in another state."}, "notes": ["A learned potential took the relaxation's first steps, and DFT finished it. No distortion of lower symmetry was looked for, except any that an order of spins or orbitals brings, so the crystal may be unstable against one.", "The values with spin–orbit coupling rest on a further run, with no atom moved. All the others leave it out. In our tests on six compounds, our DFT code and VASP differed by 0.01 eV per atom on average in the coupling's effect on the formation energy.", "The hull is built from a list of measured and predicted phases of these elements, in the same method. Most of those were relaxed by a learned potential and then loosely by DFT, which in a few left the potential's cell as it was.", "In our tests the cohesive energies of 22 transition metals missed by 0.4 eV per atom on average, and a compound carries its elements' errors in proportion.", "The states at the Fermi level are averaged over about 0.1 eV.", "A label such as Pt1 counts that element's sites, in the structure's order.", "The formation energy is relative to fcc Pt, fcc Cu and α-Ga.", "Our list of phases has no other structure of this formula, so none was compared."], "structure": {"cell": {"a": 5.445, "b": 6.186, "c": 7.074, "alpha": 114.17, "beta": 102.11, "gamma": 103.41}, "sites": [["Pt", "1a", 0, 0, 0], ["Pt", "1a", 0.0493, 0.5656, 0.7021], ["Pt", "1a", 0.1235, 0.1338, 0.45], ["Pt", "1a", 0.2256, 0.7287, 0.1624], ["Pt", "1a", 0.44, 0.4308, 0.2876], ["Pt", "1a", 0.5069, 0.0044, 0.0074], ["Pt", "1a", 0.5577, 0.5758, 0.726], ["Pt", "1a", 0.7704, 0.2718, 0.8442], ["Cu", "1a", 0.3467, 0.8408, 0.5712], ["Cu", "1a", 0.7247, 0.7107, 0.1531], ["Cu", "1a", 0.8414, 0.8438, 0.5686], ["Cu", "1a", 0.9365, 0.4338, 0.2816], ["Ga", "1a", 0.2821, 0.2928, 0.8709], ["Ga", "1a", 0.6342, 0.1438, 0.4288]], "relaxed_in": "r²SCAN", "before_relaxation": {"source": "a calculated one from the Alexandria database", "space_group": "P1", "cell": {"a": 5.516, "b": 6.229, "c": 7.155, "alpha": 114.1, "beta": 102.24, "gamma": 103.4}, "sites": [["Pt", "1a", 0, 0, 0], ["Pt", "1a", 0.0503, 0.5654, 0.7033], ["Pt", "1a", 0.1241, 0.1341, 0.4479], ["Pt", "1a", 0.2255, 0.7279, 0.1613], ["Pt", "1a", 0.4401, 0.4304, 0.2872], ["Pt", "1a", 0.5071, 0.0037, 0.0073], ["Pt", "1a", 0.5581, 0.5755, 0.7247], ["Pt", "1a", 0.7702, 0.2724, 0.845], ["Cu", "1a", 0.3464, 0.8412, 0.5711], ["Cu", "1a", 0.7246, 0.7102, 0.1517], ["Cu", "1a", 0.8425, 0.8443, 0.5687], ["Cu", "1a", 0.9368, 0.4332, 0.2818], ["Ga", "1a", 0.2816, 0.2911, 0.8694], ["Ga", "1a", 0.6349, 0.1435, 0.4288]]}}, "values": {"formation_energy_eV_per_atom": -0.295, "energy_above_hull_meV_per_atom": 76, "cohesive_energy_eV_per_atom": 5.06, "band_gap_eV": 0.0, "states_at_fermi_level_per_eV_per_atom": 0.4, "unenhanced_sommerfeld_coefficient_mJ_per_K2_per_mol_of_atoms": 0.95, "density_g_per_cm3": 16.34, "volume_Å3_per_atom": 14.19, "magnetic_order": "none", "formation_energy_with_spin_orbit_eV_per_atom": -0.275, "band_gap_with_spin_orbit_eV": 0.0, "states_at_fermi_level_with_spin_orbit_per_eV_per_atom": 0.4, "dimensions_of_bonding": 3, "is_polar": true, "nearest_neighbours_Å": {"Pt–Cu": 2.57, "Cu–Cu": 2.59, "Pt–Ga": 2.59}, "neighbours": {"Pt1": "3 Cu (1 at 2.66, 1 at 2.76 and 1 at 2.77 Å), 1 Ga at 2.67 Å and 8 Pt at 2.70 to 2.82 Å [cuboctahedron]", "Pt2": "3 Cu (2 at 2.63 and 1 at 2.65 Å), 2 Ga at 2.64 and 2.81 Å and 7 Pt at 2.72 to 2.84 Å [cuboctahedron]", "Pt3 and Pt8": "3 Ga at 2.59 to 2.80 Å, 4 Cu at 2.60 to 2.84 Å and 5 Pt at 2.70 to 2.96 Å [cuboctahedron]", "Pt4": "4 Cu at 2.57 to 2.76 Å, 2 Ga at 2.59 and 2.78 Å and 6 Pt at 2.73 to 2.90 Å [cuboctahedron]", "Pt5": "5 Cu at 2.59 to 2.75 Å, 2 Ga at 2.59 and 2.67 Å and 5 Pt at 2.73 to 2.96 Å [cuboctahedron]", "Pt6": "2 Ga at 2.62 and 2.75 Å, 3 Cu (1 at 2.69, 1 at 2.70 and 1 at 2.79 Å) and 7 Pt at 2.70 to 2.84 Å [cuboctahedron]", "Pt7": "3 Cu (1 at 2.65, 1 at 2.66 and 1 at 2.72 Å), 2 Ga at 2.70 and 2.83 Å and 7 Pt at 2.71 to 2.75 Å [cuboctahedron]", "Cu1": "7 Pt at 2.57 to 2.75 Å, 3 Cu (1 at 2.60, 1 at 2.69 and 1 at 2.75 Å) and 2 Ga at 2.80 and 2.89 Å [cuboctahedron]", "Cu2": "2 Cu at 2.59 and 2.62 Å, 8 Pt at 2.63 to 2.81 Å and 2 Ga at 2.71 and 2.82 Å [cuboctahedron]", "Cu3": "6 Pt at 2.59 to 2.74 Å, 4 Cu at 2.59 to 2.77 Å and 2 Ga at 2.77 and 2.82 Å [cuboctahedron]", "Cu4": "3 Cu (1 at 2.60, 1 at 2.62 and 1 at 2.77 Å), 8 Pt at 2.63 to 2.84 Å and 1 Ga at 2.81 Å [cuboctahedron]", "Ga1": "9 Pt at 2.59 to 2.81 Å and 3 Cu (1 at 2.71, 1 at 2.82 and 1 at 2.89 Å) [cuboctahedron]", "Ga2": "8 Pt at 2.59 to 2.83 Å and 4 Cu at 2.77 to 2.82 Å [cuboctahedron]"}, "shortest_distances_of_other_pairs_Å": {"Ga–Ga": 3.82}, "lowest_mixture_of_other_formulas": [{"formula": "Pt3Cu2Ga", "space_group": "C2/m", "share_of_atoms": 0.714, "formation_energy_eV_per_atom": -0.419, "structure_is_from": "our own calculations"}, {"formula": "Pt3Cu", "space_group": "Cmmm", "share_of_atoms": 0.191, "formation_energy_eV_per_atom": -0.141, "structure_is_from": "Alexandria"}, {"formula": "Pt3Ga", "space_group": "P4/mbm", "share_of_atoms": 0.095, "formation_energy_eV_per_atom": -0.48, "structure_is_from": "the Materials Project"}], "energy_above_that_mixture_meV_per_atom": 76}, "notes_on_the_results": {"notes": ["No lower state came from starting with parallel spins."]}, "run_times": {"relaxation_and_ground_state": ["The learned potential PET-MAD, first guess at the structure, which DFT may not use (14 atoms): 11 s on 4 vCPUs (Intel Xeon).", "Our DFT code, r²SCAN single point (14 atoms, 48 k-points, spin-polarised): 65 s on 4 vCPUs (Intel Xeon).", "Our DFT code, r²SCAN single point, 4 runs (14 atoms): from 36 s (175 k-points, light settings) to 2.1 min (490 k-points) on 16 vCPUs (Intel Xeon), summing to 4.1 min.", "Our DFT code, r²SCAN relaxation, 2 runs (14 atoms): 51 s (210 k-points, 5 steps) and 2.5 min (490 k-points, 4 steps) on 16 vCPUs (Intel Xeon).", "Our DFT code, r²SCAN single point with band energies (14 atoms, 245 k-points, bands at 634 k-points): 2.6 min on 16 vCPUs (Intel Xeon).", "Our DFT code, r²SCAN single point with density of states (14 atoms, 96 k-points, 768-point k-mesh for the density of states): 32 s on 16 vCPUs (Intel Xeon).", "Our DFT code, r²SCAN+SOC single point with density of states (14 atoms, 96 k-points, 768-point k-mesh for the density of states): 95 s on 16 vCPUs (AMD EPYC).", "Together these used 3.3 vCPU-hours."]}}